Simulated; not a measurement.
{"property": "how strain changes a point defect's energies", "host": "zinc-blende GaSb", "formula": "GaSb", "defect": "Be on a site of Ga paired with an interstitial H", "symbol": "Be_Ga–H_i", "method": "Plane-wave PAW DFT, in a supercell of 256 sites with one k-point away from Γ, Gaussian smearing of 0.01 eV and no symmetry, at 0 K and without vibrations, dispersion or spin–orbit coupling. Each charge starts from its own lowest site, structure and spin, which a search of many sites, rebonded shapes and random moves had found in r²SCAN and HSE06, without strain and with an older build. HSE06 relaxed the atoms to 0.005 eV/Å without strain, and to 0.01 at each strain of the series. DD-r²SCAN and r²SCAN each moved the atoms again, without strain. Each method has its own lattice and elastic constants, and its cutoff's middle is 510 eV in HSE06, 570 eV in DD-r²SCAN and 570 eV in r²SCAN. DD-r²SCAN is a dielectric-dependent global hybrid on r²SCAN, whose 6.5% of exact exchange is the inverse of r²SCAN's optical permittivity. Each relaxed cell was searched for lower electronic states. A strained one starts from the unstrained structure and magnetic order, so another form may come lower under strain. Dipoles come from the stress less the perfect supercell's, averaged over the defect's own symmetry.", "known_error": "Against measurements, and as a share of their mean size, HSE06 missed the volumes of 12 dopants in Si, Ge, GaAs and diamond by 20% on average, the pressure shifts of 16 levels in Si, Ge, GaAs and InP by 19%, and the traceless dipoles of 6 defects in Si and diamond by 26%, with every clear sign right. Most of those levels' shifts are largely the band's own. No other host was checked, and so no oxide or nitride.", "definitions": "Strain and stress are positive in tension. The conventional cell's a lies along x and its b in the plane of x and y, and tensors are listed as xx, yy, zz, yz, xz and xy. The elastic dipole is minus the formation energy's slope in the strain, with the atoms' chemical potentials fixed. The relaxation volume is that energy's slope in the pressure, where 1 Å³ is 6.24 meV/GPa. It's the crystal's change of volume at a fixed number of sites. An atom's listed neighbours are only its nearest, and may leave out bonds that are over about a tenth longer. Under biaxial strain the crystal is a film on the named plane with a free face, and under uniaxial stress a bar along the named direction with free sides, both by linear elasticity. Slopes are for the printed orientation under each equivalent plane or direction. The series takes at each sign the one that lowers the energy most, as if the defect could turn.", "notes": [], "host_crystal": {"space_group": "F-43m", "a_b_c_Å": {"HSE06": [6.141, 6.141, 6.141], "DD-r²SCAN": [6.122, 6.122, 6.122], "r²SCAN": [6.132, 6.132, 6.132]}, "volume_per_atom_Å3": {"HSE06": 28.94, "DD-r²SCAN": 28.68, "r²SCAN": 28.82}, "bulk_modulus_GPa": {"HSE06": 54, "DD-r²SCAN": 55, "r²SCAN": 54}, "elastic_constants_in_HSE06_GPa": {"C11": 87, "C12": 37, "C44": 44}, "band_gap_eV": {"HSE06": 0.73, "DD-r²SCAN": 0.73, "r²SCAN": 0.42}, "gap_under_pressure_meV_per_GPa": {"HSE06": 152.6, "DD-r²SCAN": 144.9, "r²SCAN": 141.1}}, "states": [{"charge": 0, "net_spin_μB": 0, "structure_in_HSE06": {"point_group_within_0.04_Å": "3m", "in_words": "One Be has 1 H at 1.60 Å and 3 Sb at 2.44 Å, and lies 0.36 Å from a site of Ga, which in the perfect crystal has 4 neighbours at a mean 2.66 Å. One H lies between the sites, with 1 Be at 1.60 Å and 1 Sb at 1.75 Å. The host's other largest moves are Sb by 0.33 Å.", "nearest_atoms_Å": ["Be -0.46 0.46 -0.46", "H 0.46 -0.46 0.46", "Sb 1.47 -1.47 1.48", "Sb -1.73 1.73 1.19", "Sb -1.73 -1.18 -1.73", "Sb 1.19 1.73 -1.73"]}, "Bader_charges_and_volumes_in_HSE06": "Be +1.47 e and 3.7 Å³; H -0.51 e and 9.5 Å³; the perfect host's Ga +0.44 e and 20.6 Å³; the perfect host's Sb -0.44 e and 37.3 Å³", "elastic_dipole_eV": {"HSE06": [-0.7, -0.7, -0.7, -0.8, 0.8, -0.8], "DD-r²SCAN": [-0.5, -0.5, -0.5, -0.7, 0.7, -0.7], "r²SCAN": [-0.6, -0.6, -0.6, -0.7, 0.7, -0.7]}, "relaxation_volume_Å3": {"HSE06": -2.1, "DD-r²SCAN": -1.5, "r²SCAN": -1.7}, "slopes_of_the_formation_energy": {"meV_per_%_of_biaxial_strain": {"(0 0 1), (0 1 0), (1 0 0)": {"HSE06": 8, "DD-r²SCAN": 6, "r²SCAN": 6}}, "meV_per_%_of_strain_under_uniaxial_stress": {"[1 1 0], [1 0 -1], [0 1 1]": {"HSE06": 12, "DD-r²SCAN": 10, "r²SCAN": 10}, "[1 -1 0], [0 1 -1], [1 0 1]": {"HSE06": -4, "DD-r²SCAN": -4, "r²SCAN": -4}}}}], "agreement_of_the_methods": "Each of the defect's volumes and slopes has 3 methods. Of the 3 that aren't close to zero, they agree on every sign, and their range is a median 28% of the largest size.", "series_in_HSE06": {"hydrostatic_pressure": {"volume_change_%": [-1.5, 0.0, 1.5], "pressure_GPa": [0.83, 0.0, -0.77], "band_gap_eV": [0.858, 0.734, 0.611], "charge_0": {"change_in_formation_energy_meV": [-11, 0, 10], "mean_distance_from_Be_to_its_1_nearest_H_Å": [1.587, 1.605, 1.622], "mean_distance_from_H_to_its_1_nearest_Be_Å": [1.587, 1.605, 1.622]}}, "biaxial_strain_on_(0 0 1)_unless_another_is_named": {"strain_%": [-2.0, -1.0, 0.0, 1.0, 2.0], "stress_GPa": [-2.0, -0.96, 0.0, 0.9, 1.73], "volume_change_per_unit_strain": 1.16, "band_gap_eV": [0.836, 0.788, 0.734, 0.565, 0.399], "charge_0": {"change_in_formation_energy_meV": [-26, -10, 0, 7, 11], "mean_distance_from_Be_to_its_1_nearest_H_Å": [1.584, 1.594, 1.605, 1.618, 1.635], "mean_distance_from_H_to_its_1_nearest_Be_Å": [1.584, 1.594, 1.605, 1.618, 1.635]}}, "uniaxial_stress_along_[1 1 0]_unless_another_is_named": {"strain_%": [-1.0, 0.0, 1.0], "stress_GPa": [-0.93, 0.0, 0.88], "volume_change_per_unit_strain": 0.56, "band_gap_eV": [0.717, 0.734, 0.654], "charge_0": {"direction": ["[1 1 0]", null, "[1 -1 0]"], "change_in_formation_energy_meV": [-12, 0, -5], "mean_distance_from_Be_to_its_1_nearest_H_Å": [1.605, 1.605, 1.62], "mean_distance_from_H_to_its_1_nearest_Be_Å": [1.605, 1.605, 1.62]}}}, "run_times": ["HSE06 relaxation and search for lower states of the perfect supercell, in the DFT code (256 atoms): 140 s on one H200.", "HSE06 relaxation and search for lower states, in the DFT code (257 atoms): 178 s on one H100.", "HSE06 relaxations and searches for lower states under strain of the perfect supercell, in the DFT code, 4 runs (256 atoms): 261 to 527 s each on one H200.", "HSE06 relaxations and searches for lower states under strain, in the DFT code (257 atoms): 1,368 s on one H100.", "DD-r²SCAN relaxation and search for lower states of the perfect supercell, in the DFT code (256 atoms): 174 s on one H200.", "DD-r²SCAN relaxation and search for lower states, in the DFT code (257 atoms): 207 s on one H100.", "r²SCAN relaxation and search for lower states of the perfect supercell, in the DFT code (256 atoms): 449 s on 32 vCPUs (AMD EPYC).", "r²SCAN relaxation and search for lower states, in the DFT code (257 atoms): 1,019 s on 32 vCPUs (AMD EPYC 9755)."]}